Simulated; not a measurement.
{"formula": "Bi2Ga2Al2O9", "space_group": "Pbam", "property": "electric field gradients and quadrupole couplings", "method": {"name": "r²SCAN", "program": "dft", "known_error": "In our tests on 74 crystals, 83 quadrupole couplings of various elements lay typically 10% from the measured ones, and within 25% four times in five, though small ones can be far off."}, "notes": ["The gradients are for atoms at rest. Vzz is the tensor's principal value of largest size. A coupling is the size of eQVzz/h, for the isotope's tabulated quadrupole moment Q (Stone, IAEA, INDC(NDS)-0833, 2021, and for Bi arXiv:2503.19488). A site's number counts its element's sites in the structure's order. The gradients are calculated with harder PAW data than usual, which can change the gradients at elements other than Bi by about a tenth.", "Spin–orbit coupling is left out, which can move the gradients at and beside Bi. In our tests it moved some heavy elements' by next to nothing, and Bi's in Bi₂Se₃ by over half.", "The remaining notes are on the crystal's structure and ground state.", "With spin–orbit coupling a gap in r²SCAN is usually too narrow, so it needn't be nearer the real one than the gap without."], "values": {"sites": {"Bi": {"Vzz_1e21_V_per_m2": -51.1, "asymmetry": 0.15, "Vzz_axis": "at 48° to its shortest bond (to O)", "isotope": "209Bi", "quadrupole_coupling_size_MHz": 521, "highest_NQR_line_MHz": 86.7}, "Ga": {"Vzz_1e21_V_per_m2": 3.87, "asymmetry": 0.47, "isotope": "69Ga", "quadrupole_coupling_size_MHz": 16.0, "highest_NQR_line_MHz": 8.3}, "Al": {"Vzz_1e21_V_per_m2": -1.68, "asymmetry": 0.21, "isotope": "27Al", "quadrupole_coupling_size_MHz": 5.96, "highest_NQR_line_MHz": 1.77}, "O1": {"Vzz_1e21_V_per_m2": 3.87, "asymmetry": 0.63, "isotope": "17O", "quadrupole_coupling_size_MHz": 2.4, "highest_NQR_line_MHz": 0.674}, "O2": {"Vzz_1e21_V_per_m2": -3.39, "asymmetry": 0.57, "isotope": "17O", "quadrupole_coupling_size_MHz": 2.1, "highest_NQR_line_MHz": 0.596}, "O3": {"Vzz_1e21_V_per_m2": -6.66, "asymmetry": 0.13, "isotope": "17O", "quadrupole_coupling_size_MHz": 4.12, "highest_NQR_line_MHz": 1.23}, "O4": {"Vzz_1e21_V_per_m2": -5.9, "asymmetry": 0.73, "isotope": "17O", "quadrupole_coupling_size_MHz": 3.65, "highest_NQR_line_MHz": 1.01}}}, "structure": {"cell": {"a": 7.843, "b": 8.255, "c": 5.833}, "sites": [["Bi", "4g", 0.1766, 0.3276, 0], ["Ga", "4e", 0, 0, 0.2614], ["Al", "4h", 0.1455, 0.6591, 0.5], ["O", "2d", 0, 0.5, 0.5], ["O", "4g", 0.1489, 0.0646, 0], ["O", "4h", 0.142, 0.0887, 0.5], ["O", "8i", 0.1272, 0.7863, 0.251]], "relaxed_in": "r²SCAN", "starting_structure": "a calculated one from the Alexandria database"}, "ground_state": {"method": "r²SCAN", "program": "dft", "energy_above_hull_meV_per_atom": 13, "magnetic_order": "none"}, "notes_on_the_results": {"notes": ["Among the atoms of Bi, Vzz lies along 2 different directions.", "By Löwdin's projections, Bi's p orbital along the axis of Vzz holds 0.67 electrons, and the two across it 0.48 each on average. These counts move charge from anions to cations, so they compare only between sites with like neighbours, and to about 0.03 electron. In our tests an imbalance of under 0.2 electron followed the gradient poorly.", "The remaining notes are on the crystal's structure and ground state.", "The crystal lies 13 meV per atom above another structure of this formula, one from the Materials Project in space group Pbam too but with its atoms arranged differently.", "Without spin–orbit coupling, a wide gap in r²SCAN of an oxide of Bi is typically within about 10% of the measured edge of absorption."]}, "run_times": {"this_property": ["r²SCAN single point with electric field gradients (30 atoms, 120 k-points, 800 eV cutoff): 33 s on 16 vCPUs (AMD EPYC).", "r²SCAN single point (30 atoms, 120 k-points): 16 s on 16 vCPUs (AMD EPYC).", "Together these used 13 vCPU-minutes."]}}